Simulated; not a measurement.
{"formula": "Rb2CuCl4·2H2O", "space_group": "P4_2/mnm", "property": "dielectric response", "method": {"name": "r²SCAN finite displacements for the vibrations and the Born charges, by forces and Berry phases, and HSE06 perturbation theory for the electronic permittivity, at 0 K, in its magnetic order", "program": "dft", "known_error": "In our tests of this method on magnetic insulators in which HSE06 gave a value, most of them with a U, the electronic permittivity was typically 5% from the measured one (12 crystals, whose mean errors reached 10%), and the static one typically 7% (15, many measured at room temperature, whose mean errors reached 21%), but no tested crystal was molecular or hydrogen-bonded."}, "notes": ["Perturbation theory here doesn't take r²SCAN with spin, so the electronic permittivity is HSE06's, on the same structure.", "Harmonic stretches of bonds to H lie several per cent above the real ones.", "The indices and the reflectance, at normal incidence, hold well below the gap and above the vibrations, and the polarisability is by Clausius and Mossotti's relation. A single permittivity is a mean over directions, and the single index and the reflectance follow from the mean electronic permittivity. The principal indices are listed lowest first, and the birefringence is their spread.", "Tensors have x along a and y in the plane of a and b, and a Born tensor is that of the atom at its site's listed position, with a row for each direction of the field. An element's sites are numbered in the structure's order.", "The listed frequencies are harmonic, at Γ and transverse, with each degenerate set given once, and a negative one is imaginary. Stability away from Γ wasn't calculated.", "The remaining notes are on the crystal's structure and ground state.", "r²SCAN can choose the wrong magnetic order, or give one to a crystal that really has none."], "caution": "The crystal's structure or ground state is in some doubt; see the notes after the results.", "structure": {"cell": {"a": 7.62, "c": 8.024}, "sites": [["Rb", "4d", 0, 0.5, 0.25], ["Cu", "2a", 0, 0, 0], ["O", "4e", 0, 0, 0.2437], ["H", "8j", 0.0737, 0.0737, 0.3158], ["Cl", "4f", 0.2098, 0.2098, 0], ["Cl", "4g", 0.2843, 0.7157, 0]], "relaxed_in": "r²SCAN", "starting_structure": "a measured one from the Crystallography Open Database"}, "values": {"static_permittivity": null, "electronic_permittivity": 2.64, "ionic_permittivity": null, "refractive_index": 1.63, "principal_refractive_indices": [1.616, 1.631, 1.631], "birefringence": 0.014, "reflectance_below_the_gap": 0.057, "electronic_polarisability_Å3_per_formula_unit": 19.7, "static_permittivity_tensor": null, "electronic_permittivity_tensor": [[2.66, 0, 0], [0, 2.66, 0], [0, 0, 2.61]], "born_charges_e": [{"site": "Rb", "mean": 1.23, "tensor": [[1.24, 0.13, 0], [-0.13, 1.24, 0], [0, 0, 1.21]]}, {"site": "Cu", "mean": 1.71, "tensor": [[1.57, 0.07, 0], [0.07, 1.57, 0], [0, 0, 1.98]]}, {"site": "O", "mean": -1.18, "tensor": [[-0.97, -0.17, 0], [-0.17, -0.97, 0], [0, 0, -1.58]]}, {"site": "H", "mean": 0.65, "tensor": [[0.61, 0.23, 0.36], [0.23, 0.61, 0.36], [0.49, 0.49, 0.73]]}, {"site": "Cl1", "mean": -0.94, "tensor": [[-1.04, -0.12, 0], [-0.12, -1.04, 0], [0, 0, -0.74]]}, {"site": "Cl2", "mean": -1.27, "tensor": [[-1.23, 0.16, 0], [0.16, -1.23, 0], [0, 0, -1.34]]}], "infrared_active_frequencies_cm-1": [-40, 51, 78, 80, 91, 106, 126, 143, 161, 169, 273, 316, 458, 574, 732, 1606, 3328, 3414], "permittivity_that_each_adds": null, "other_optical_frequencies_cm-1": [-37, 60, 64, 64, 68, 75, 97, 98, 99, 109, 122, 127, 131, 141, 144, 147, 170, 228, 242, 246, 394, 401, 458, 539, 631, 639, 642, 642, 694, 1607, 1638, 1640, 3333, 3359, 3359, 3387], "highest_polar_longitudinal_frequency_cm-1": 3437}, "measured": ["The measured refractive index is 1.621, for light polarised along c (Swanson et al., NBS Monograph 25, Section 10, 1972).", "The measured refractive index is 1.648, for light polarised in the basal plane (Swanson et al., NBS Monograph 25, Section 10, 1972).", "An index that is measured with visible or near-infrared light lies above its long-wavelength limit, and the more so the nearer the light is to the gap."], "ground_state": {"method": "r²SCAN", "program": "dft", "energy_above_hull_meV_per_atom": 4, "magnetic_order": "ferromagnetic"}, "notes_on_the_results": {"notes": ["The static permittivity is too unsure to count as a result. A vibration at Γ is imaginary, at 40i cm⁻¹, so in r²SCAN the crystal would distort, unless zero-point motion or heat holds it. The ions' response holds only at a minimum. Moving the atoms along the vibration at 40i cm⁻¹ would lower the space group to Amm2 or Pmn2_1, or further, depending on how its components are combined. From the electrons and the real vibrations alone, the static permittivity would be 6.01 in the plane of a and b and 5.32 along c, with a mean of 5.78. That leaves out a polar vibration that came out imaginary or at zero, so a real crystal's value may be far higher for a field along that vibration's dipole.", "The lowest optical vibration's kinetic energy is 51% O, 28% Rb and 19% Cl, and the highest one's 92% H.", "By site, the lowest vibration's kinetic energy is 51% O, 28% Rb and 14% Cl2.", "The structure's symmetry forbids piezoelectricity.", "For comparison, the crystal was relaxed again and calculated wholly in PBEsol, with a U of 7 eV on Cu. Its volume there is 2.9% smaller. Its gap on the k-mesh is then 1.57 eV. That gives a mean electronic permittivity of 3.04 and no firm static one, with the lowest vibration at 67i cm⁻¹. That relaxation, and any run in PBEsol with phonons or Berry phases, count in this record's times, but not in its values.", "The remaining notes are on the crystal's structure and ground state.", "Without a U, the gap in r²SCAN of a compound with moments on an open d shell can be several times too narrow."]}, "run_times": {"this_property": ["r²SCAN finite-difference Γ-point phonons with their ground state (26 atoms, 36 k-points, spin-polarised): 3.2 min on 16 vCPUs (AMD EPYC).", "r²SCAN single point with Berry-phase polarisation, 18 runs (26 atoms, 4×4×4 k-mesh, spin-polarised): 12 to 40 s each on 16 vCPUs (AMD EPYC), summing to 7.5 min.", "HSE06 single point (26 atoms, 3×3×3 k-mesh, spin-polarised): 64 s on 16 vCPUs (Intel Xeon).", "HSE06 DFPT permittivity and Born charges with their ground state (26 atoms, 3×3×3 k-mesh, further k-points of its own for the field's response, spin-polarised): 4.9 min on 32 vCPUs (AMD EPYC).", "PBEsol+U single point, 2 runs (26 atoms, 3×3×3 k-mesh, spin-polarised): 11 to 12 s each on 4 vCPUs (AMD EPYC).", "PBEsol+U single point (26 atoms, 5×5×5 k-mesh, spin-polarised): 12 s on 16 vCPUs (AMD EPYC).", "PBEsol+U search for the lowest filling of the orbitals (26 atoms, 8 k-points, spin-polarised, light settings): 53 s on 4 vCPUs (AMD EPYC).", "PBEsol+U relaxation (26 atoms, 3×3×3 k-mesh, spin-polarised, 6 steps): 11 s on 16 vCPUs (AMD EPYC).", "PBEsol+U single point with band energies, 2 runs (26 atoms, 5×5×5 k-mesh, spin-polarised): 13 s (bands at 25 k-points) and 17 s (bands at 16 k-points) on 16 vCPUs (AMD EPYC).", "PBEsol+U DFPT Γ-point phonons, permittivity and Born charges with their ground state (26 atoms, 36 k-points, further k-points of its own for the field's response, spin-polarised): 2.6 min on 16 vCPUs (Intel Xeon).", "Together these used 6.8 vCPU-hours."]}}